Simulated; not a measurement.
{"formula": "AlSb", "space_group": "F-43m", "property": "the electronic and static permittivities, Born charges and optical vibrations at Γ", "method": {"name": "the dielectric response, starting from the crystal as relaxed in LDA", "program": "our DFT code", "run_in": "LDA", "as_run": ["Our DFT code calculated the response to a field and the vibrations at Γ by perturbation theory in LDA, for the relaxed crystal. The k-mesh may be coarse for the vibrations. It wasn't refined further, since a small error in their forces would change the static permittivity by under 4%."], "by_quantity": ["birefringence: LDA, of the electrons alone, at long wavelengths; in size", "refractive index: LDA, of the electrons alone, at long wavelengths"], "in_general": "Perturbation theory gives the electronic permittivity and, except in most magnets, the Born charges. Where it can't take the ground state's functional, another stands in. Harmonic vibrations give the ions' part. Against measurements, r²SCAN's electronic permittivity was typically 5% off (HSE06's 2%), at worst 31% high or 66% low, and the top frequency 3%. Across 120 crystals, r²SCAN's static permittivity was typically 4% off below 20, and 21% above. Our DFT code gives the electrons' response and force constants. A repeat uses VASP. Our own scripts take slopes where runs give only forces or Berry phases, impose symmetry and sum rules, find the modes, and apply Gonze and Lee's formulas."}, "notes": ["Our DFT code calculated the response to a field and the vibrations at Γ by perturbation theory in LDA, for the relaxed crystal. The k-mesh may be coarse for the vibrations. It wasn't refined further, since a small error in their forces would change the static permittivity by under 4%."], "structure": {"cell": {"a": 6.108}, "sites": [["Al", "4a", 0, 0, 0], ["Sb", "4c", 0.25, 0.25, 0.25]], "relaxed_in": "LDA", "starting_structure": "a measured one from the Crystallography Open Database"}, "values": {"electronic_permittivity": 11.72, "static_permittivity": 13.1, "refractive_index": 3.424, "birefringence": 0, "lowest_optical_vibration_at_Γ_in_cm⁻¹": 316, "highest_vibration_at_Γ_without_the_longitudinal_shift_in_cm⁻¹": 316, "highest_vibration_at_Γ_with_the_longitudinal_shift_in_cm⁻¹": 333}, "notes_on_the_results": {"notes": ["Electronic permittivity ε∞, with the ions held: 11.72. Well below the gap and above the vibrations, the mean gives a refractive index of 3.424.", "Born charges in e, as means over directions: Al +1.85, Sb −1.85.", "Static permittivity, with the ions free and the cell held: 13.1. The ions' part comes from the vibration at 316 cm⁻¹, whose kinetic energy is 82% Al and 18% Sb.", "Optical vibrations at Γ, without the longitudinal shift, in cm⁻¹: 316* (×3). Those marked * are infrared-active. With the field that a long polar wave brings, the highest frequency in any direction is 333 cm⁻¹."]}, "run_times": {"this_calculation": ["Our DFT code, LDA DFPT Γ-point phonons, permittivity and Born charges with their ground state (2 atoms, 7×7×7 k-mesh, 10×10×10 non-uniform k-mesh for the field's response in a reduced basis): 11 s on 4 vCPUs (Intel Xeon)."]}}